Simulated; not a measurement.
{"formula": "CeMoO4Br", "space_group": "Pc", "property": "band gap", "method": {"name": "HSE06, without phonons or spin–orbit coupling", "program": "dft", "known_error": "We have no test on such magnets, and in our tests on 44 magnetic insulators of 3d metals HSE06 missed the measured gap by 0.7 eV on average."}, "notes": ["The least direct gap is taken within one spin.", "Coordinates of k are in the reciprocal axes of the conventional cell.", "The remaining notes are on the crystal's structure and ground state.", "r²SCAN+U can choose the wrong magnetic order, or give one to a crystal that really has none."], "caution": "The crystal's structure or ground state is in some doubt; see the notes after the results.", "values": {"band_gap_eV": 2.69, "gap_type": "between opposite spins", "valence_top_at": "zone-boundary point k = (0.5, 0, 0)", "conduction_bottom_at": "Γ", "least_direct_gap_eV": 2.71, "least_direct_gap_at": "Γ", "sizes_of_the_largest_moments_within_atomic_spheres_μB": {"Ce": 0.95}}, "structure": {"cell": {"a": 9.816, "b": 5.876, "c": 7.992, "beta": 90.03}, "sites": [["Ce", "2a", 0, 0.0495, 0], ["Ce", "2a", 0.4381, 0.4497, 0.2486], ["Mo", "2a", 0.5789, 0.0026, 0.0331], ["Mo", "2a", 0.8594, 0.494, 0.783], ["O", "2a", 0.4916, 0.2686, 0.522], ["O", "2a", 0.496, 0.2623, 0.9689], ["O", "2a", 0.5671, 0.063, 0.2499], ["O", "2a", 0.6843, 0.5072, 0.2435], ["O", "2a", 0.754, 0.0143, 0.4959], ["O", "2a", 0.8706, 0.4353, 0.0002], ["O", "2a", 0.943, 0.2317, 0.2725], ["O", "2a", 0.9464, 0.2377, 0.7199], ["Br", "2a", 0.1927, 0.4958, 0.9973], ["Br", "2a", 0.2455, 0.0024, 0.2478]], "relaxed_in": "r²SCAN+U (U = 1 eV on Ce and 2.7 eV on Mo)", "starting_structure": "a measured one from the Crystallography Open Database"}, "ground_state": {"method": "r²SCAN+U", "program": "dft", "energy_above_hull_meV_per_atom": 0, "band_gap_eV": 1.36, "magnetic_order": "ferromagnetic", "kind_of_order_is_decided_in_this_method": false}, "notes_on_the_results": {"notes": ["The valence top is in the majority spin, and the conduction bottom in the other.", "The remaining notes are on the crystal's structure and ground state.", "One compound that might be among its lowest competing phases, CeMo₁₆O₄₄ (space group R-3, with 61 atoms in its primitive cell), went uncalculated, so the energy above the hull may be too low.", "The magnetic order is undecided, since the lowest states are too close to rank with confidence."]}, "run_times": {"this_property": ["HSE06 single point with band energies (28 atoms, 18 k-points, bands at 7 k-points, spin-polarised): 77 min on 16 vCPUs (AMD EPYC)."]}}